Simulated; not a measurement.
{"formula": "Sr2SiO3Cl2", "space_group": "I4/m", "property": "Bader charges", "method": {"name": "r²SCAN, with Bader's analysis of the density", "program": "our DFT code", "known_error": "In our tests on over 100 crystals, our DFT code's and VASP's mean charges of an element differed by 0.01 e in the median, and by about 0.3 e at most, in perchlorates, where our DFT code's match a calculation with all the electrons."}, "notes": ["Sites are numbered by element in the order of the structure's list, and are given only where an element's atoms differ by 0.05 e or more.", "A Bader charge is not an oxidation state: in a salt it's usually smaller, and in an alloy it also counts how the atoms share the space.", "Our own script averages the atoms' charges, and gives any maximum of the density on a bond between two like atoms of a non-metal or metalloid to those atoms.", "The remaining notes are on the crystal's structure and ground state.", "The gap in r²SCAN is typically 20 to 30% too narrow, by our tests."], "values": {"mean_charges_e": {"Sr": 1.66, "Si": 3.32, "O": -1.66, "Cl": -0.83}, "charges_of_unlike_sites_e": {"O1": -1.71, "O2": -1.64}, "mean_basin_volumes_Å3": {"Sr": 17.6, "Si": 2.8, "O": 16.0, "Cl": 31.4}}, "structure": {"cell": {"a": 11.207, "c": 9.528}, "sites": [["Sr", "16i", 0.0823, 0.2512, 0.2304], ["Si", "8h", 0.3179, 0.4044, 0], ["O", "8h", 0.3366, 0.5508, 0], ["O", "16i", 0.1281, 0.7549, 0.3538], ["Cl", "4d", 0, 0.5, 0.25], ["Cl", "4e", 0, 0, 0.2029], ["Cl", "8h", 0.1, 0.7453, 0]], "relaxed_in": "r²SCAN", "starting_structure": "a calculated one from the Materials Project"}, "ground_state": {"method": "r²SCAN", "program": "our DFT code", "energy_above_hull_meV_per_atom": 0, "magnetic_order": "none"}, "run_times": {"this_property": ["Our DFT code, r²SCAN single point with Bader charges (32 atoms, 4×4×4 k-mesh): 14 s on 16 vCPUs (AMD EPYC)."]}}